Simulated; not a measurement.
{"formula": "Ce3(BO3)2Cl3", "space_group": "P6_3/m", "property": "magnetic ordering temperature, exchange couplings and magnons", "method": {"name": "r²SCAN+U (U = 1 eV on Ce) fit to collinear orders' energies, with a classical Monte Carlo", "program": "The DFT code and UppASD 6.0.2", "known_error": "Our tests had too few crystals with such spins to give its error."}, "notes": ["These values belong to the calculated collinear order, which may well not be the real one, and another order would have others.", "The couplings are from the energies of collinear orders, with the relaxed crystal held. 13 runs were made, in cells of up to 56 atoms. The k-meshes have 12 to 36 points.", "The Curie–Weiss temperature is much rougher than an ordering temperature, and can have the wrong sign where couplings compete.", "With the same couplings, quantum spins S would have mean-field and Curie–Weiss temperatures (S + 1)/S times as large as these classical ones.", "With a U the couplings and magnons may still be too strong. Classical spins order too low, which can hide that in the temperature.", "The remaining notes are on the crystal's structure and ground state.", "In our tests on UO₂, CeO₂ and CeF₃, the gap in r²SCAN+U was about 1 to 3 eV too narrow (against the measured gaps in Chen and Kaltsoyannis, J. Phys. Chem. C 126, 11426, 2022; Lukens et al., Chemical Science, 2023; and Itoh et al., Journal of Luminescence, 2009).", "r²SCAN+U can choose the wrong magnetic order, or give one to a crystal that really has none."], "caution": "The crystal's structure or ground state is in some doubt; see the notes after the results.", "structure": {"cell": {"a": 9.243, "c": 5.812}, "sites": [["Ce", "6h", 0.0494, 0.3871, 0.25], ["B", "4f", "1/3", "2/3", 0.5142], ["O", "12i", 0.1707, 0.6314, 0.0007], ["Cl", "6h", 0.2411, 0.2045, 0.25]], "relaxed_in": "r²SCAN+U (U = 1 eV on Ce)", "starting_structure": "a measured one from the Crystallography Open Database"}, "values": {"curie_temperature_K": null}, "ground_state": {"method": "r²SCAN+U", "program": "dft", "energy_above_hull_meV_per_atom": 8, "magnetic_order": "ferromagnetic", "kind_of_order_is_decided_in_this_method": false}, "notes_on_the_results": {"notes": ["Because of the f moments of Ce, none of the figures below is given as a value.", "They are fitted to E = −Σ J e·e over pairs of unit vectors, so a positive J favours parallel spins. There are 7 couplings, out to 6.6 Å, which take in those of longer bonds. Of the couplings, 2 are too small to tell from none, and taken as none. The fit misses the energies by 0.00 meV per spin, where those energies span 0.22 meV per spin. The spins are Ce 1.0 μB, by the orders' net moments. Spin–orbit coupling is left out, and the functional describes the f moments of Ce badly, so what follows may be far from the truth.", "The chief couplings in meV, each with the first atom's number of such neighbours: Ce–Ce +0.05 (2 at 3.94 Å), +0.03 (4 at 4.45 Å), +0.01 (2 at 4.51 Å), 0.00 (2 at 5.75 Å), −0.02 (2 at 5.84 Å).", "All of one atom's couplings add up to: Ce +0.21 meV.", "In the model this order is stable against every small turn, so no spiral, canting or other order lies lower.", "In a classical Monte Carlo (UppASD) it orders at 0.51 K, against 0.83 K in mean field. The Curie–Weiss temperature is +0.83 K.", "Magnons, by UppASD's linear spin-wave theory without anisotropy: their band is 0.88 meV wide, and the stiffness D of ħω = Dq² is 0.75 meV Å², the geometric mean of three principal values that run from 0.47 to 1.9. That is an exchange stiffness A of 0.00 pJ/m.", "The remaining notes are on the crystal's structure and ground state.", "The magnetic order is undecided, since the lowest states are too close to rank with confidence."]}, "run_times": {"this_property": ["r²SCAN+U single point, 2 runs (28 atoms, 36 k-points, spin-polarised): 2.9 to 3.2 min each on 4 vCPUs (AMD EPYC).", "r²SCAN+U single point, 11 runs (spin-polarised): from 72 s (28 atoms, 36 k-points) to 4.3 min (56 atoms, 12 k-points) on 16 vCPUs (AMD EPYC), summing to 24 min.", "UppASD, classical Heisenberg Monte Carlo temperature scan with the model's ground state and spin waves (6 spins and 36 couplings per cell, supercells of some thousands of spins): 19 s on 16 vCPUs (Intel Xeon).", "Together these used 6.8 vCPU-hours."]}}